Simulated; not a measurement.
{"formula": "Sc6Ni5Cu", "space_group": "Cmmm", "property": "orbital make-up of the electronic states", "method": {"name": "r²SCAN, with Löwdin's projections of the states", "program": "our DFT code", "known_error": "In our tests on 61 crystals, our DFT code and VASP agreed within 0.05 eV on a centre and 1 point on a share nine times in ten, but another choice of orbitals often changes a share by 10 to 60% of itself, and typically moves a centre by 0.1 eV, or by 0.3 for an early metal's d and 0.7 for a metal's p."}, "notes": ["Our DFT code projects the states on free atoms' orbitals, made orthogonal by Löwdin's method, and our own script averages over energy, so counts and shares are approximate.", "A shell's centre is the mean energy of the middle 80% of its filled states, over all its element's atoms, and its marks are the means around their 10% and 90% points. Its count includes its share of the bonds, so a formally empty shell has one too.", "Energies are from the Fermi level, and states are counted down to −12 eV, or −17 for Sc 3d. A shell may have gaps between its marks, so its centre is a mean and needn't be a level. Weight in a distant band can pull a mark far out, and the centre too.", "Densities of states are of both spins, and are converged to about 5%, except beside narrow peaks and in dips. Those at the Fermi level are averaged over about 0.1 eV, so beside a steep edge they take in its tail.", "The rest of the states lies in shells that aren't named, such as most elements' outer s, or in no orbital, as between the atoms. Most metals' empty p shells aren't projected on, so their neighbours' counts and shares take in part of that weight.", "The d shell of Sc is wide enough to take in part of the neighbours' states, so its weight in the filled states and at the Fermi level can be too high."], "values": {"filled_shells": {"Sc 3d": {"electrons_per_atom": 2.0, "centre_eV": -2.16, "lower_mark_eV": -3.9, "upper_mark_eV": -0.4}, "Ni 3d": {"electrons_per_atom": 8.9, "centre_eV": -2.09, "lower_mark_eV": -2.9, "upper_mark_eV": -1.3}, "Cu 3d": {"electrons_per_atom": 9.7, "centre_eV": -3.51, "lower_mark_eV": -3.9, "upper_mark_eV": -2.7}}, "states_at_the_fermi_level_per_eV_per_atom": 0.66, "mean_states_per_eV_per_atom_in_ranges_from_the_fermi_level": {"−1.5 to 0 eV": 0.62, "−0.3 to 0 eV": 0.65, "0 to 0.3 eV": 0.69, "0 to 1.5 eV": 0.95}, "shares_at_the_fermi_level_percent": {"Sc 3d": 44, "Ni 3d": 28, "Cu 3d": 2, "the rest": 27}, "states_at_the_fermi_level_per_eV_per_atom_of_its_element": {"Sc 3d": 0.59, "Ni 3d": 0.44, "Cu 3d": 0.13}}, "structure": {"cell": {"a": 4.472, "b": 13.416, "c": 6.318}, "sites": [["Sc", "4k", 0, 0, 0.2457], ["Sc", "8n", 0, 0.3317, 0.2477], ["Ni", "2b", 0.5, 0, 0], ["Ni", "4i", 0, 0.1664, 0], ["Ni", "4j", 0, 0.1673, 0.5], ["Cu", "2c", 0.5, 0, 0.5]], "relaxed_in": "r²SCAN", "starting_structure": "a calculated one from the Alexandria database"}, "ground_state": {"method": "r²SCAN", "program": "our DFT code", "energy_above_hull_meV_per_atom": 3, "magnetic_order": "none"}, "notes_on_the_results": {"notes": ["Within 1.5 eV of the Fermi level the density of states, per eV and atom and averaged over about 0.1 eV, is highest (2.03) at +1.20 eV. It stays above half of that from +0.88 to +1.33 eV. Within 1.5 eV of the Fermi level it is lowest (0.23) at +1.45 eV."]}, "run_times": {"this_property": ["Our DFT code, r²SCAN single point with density of states (12 atoms, 486 k-points, 2,816-point k-mesh for the density of states): 63 s on 16 vCPUs (AMD EPYC)."]}}